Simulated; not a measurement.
{"formula": "Ag4SnF10", "space_group": "I4/m", "property": "magnetic moments under pressure", "method": {"name": "r²SCAN, from cells of slightly less and more volume with the shape and atoms relaxed, at 0 K", "program": "dft", "known_error": "In our tests of r²SCAN on three strongly magnetic metals, the net moment's fall with pressure was within 12% of the measured one in two of them, but three times too small in YFe₂, and in 29 crystals whose d ln m/d ln V was 1 or more, another meta-GGA found no magnetic order in half, and typically differed by a factor of two in the rest."}, "notes": ["The values leave out spin–orbit coupling.", "The remaining notes are on the crystal's structure and ground state.", "Without a U, r²SCAN can turn an insulating oxide or halide with moments into a metal.", "r²SCAN can give a metal moments that are too large, or that the real one lacks, and can choose the wrong order."], "caution": "Some of these results are doubtful; see the notes after them.", "structure": {"cell": {"a": 8.589, "c": 5.395}, "sites": [["Ag", "8h", 0.1978, 0.4134, 0], ["Sn", "2a", 0, 0, 0], ["F", "4d", 0, 0.5, 0.25], ["F", "16i", 0.1147, 0.1645, 0.2258]], "relaxed_in": "r²SCAN", "starting_structure": "a calculated one from the Alexandria database"}, "values": {"log_moment_slope_with_log_volume": 0.1, "hydrostatic_bulk_modulus_GPa": 89.1}, "ground_state": {"method": "r²SCAN", "program": "dft", "energy_above_hull_meV_per_atom": 69, "magnetic_order": "ferromagnetic", "kind_of_order_is_decided_in_this_method": false}, "notes_on_the_results": {"notes": ["With 2% less and more volume (steps of 0.02 in ln V), and the shape and atoms relaxed, in the same magnetic order, the pressure changes by +1.89 and −1.68 GPa, which is a bulk modulus of 89.1 GPa. Each 1% of volume changes a by 0.36% and c by 0.28%.", "The integral of the spin density's size, which is 0.14 μB per atom, changes by −0.20% when squeezed and by +0.21% when stretched, so d ln m/d ln V is 0.10. The net moment doesn't change.", "Its elastic constants didn't settle whether the structure is mechanically stable, and these results are for it with its symmetry kept.", "The remaining notes are on the crystal's structure and ground state.", "The magnetic order is undecided, since the lowest states are too close to rank with confidence.", "The ground state's Fermi level lies about 0.2 eV below a gap of about 1.6 eV, with 2 holes between them for every 15 atoms."]}, "run_times": {"this_property": ["r²SCAN relaxation in a fixed cell, 5 runs (15 atoms, 500 k-points, spin-polarised): from 18 s (1 step) to 36 s (4 steps) on 16 vCPUs (AMD EPYC), summing to 2.3 min."]}}